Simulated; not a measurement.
{"formula": "Sr4Nb2O9", "space_group": "P6_3/m", "property": "point defect", "of": {"defect": "F on O's site", "site": ["O", "6h", 0.448, 0.0374, 0.25]}, "method": {"name": "r²SCAN supercell at one k-point, searched from several starting structures in PBEsol, relaxed in VASP, given its energies by single points in our DFT code, corrected for its size, and set against HSE06's band edges", "program": "VASP 6.6.1 for the supercells' structures, with our DFT code for their energies, our DFT code for the band edges and the permittivity, and pydefect 0.10.1 for the correction", "known_error": "Twenty donors' levels were 0.15 eV from measured ones on average, but the seven deeper than 0.1 eV were 0.4 off and the worst 1.4; formation energies were 0.5 eV off for Schottky and Frenkel pairs, nearly all in halides, and a like calculation of neutral oxygen vacancies was 0.8 eV off. All those tests but the oxygen vacancies' had VASP's energies for the supercells, and not our DFT code's. The cells weren't relaxed again in our DFT code, which would usually change the energies only slightly. A capture's relaxation and emission peak are more sensitive to that."}, "notes": ["The remaining notes are on the crystal's structure and ground state.", "In a wide-gap oxide of Ti, V, Nb, Ta, Mo or W, the gap in r²SCAN is typically 0 to 15% below the measured edge of absorption, by our tests."], "caution": "Some of these results are doubtful; see the notes after them.", "structure": {"cell": {"a": 5.883, "c": 15.692}, "sites": [["Sr", "2a", 0, 0, 0.25], ["Sr", "2b", 0, 0, 0], ["Sr", "4f", "1/3", "2/3", 0.1389], ["Nb", "4f", "1/3", "2/3", 0.6542], ["O", "6h", 0.448, 0.0374, 0.25], ["O", "12i", 0.0826, 0.3501, 0.6032]], "relaxed_in": "r²SCAN", "starting_structure": "a calculated one from the Materials Project"}, "values": {"host_band_gap_eV": 5.42, "stable_charges": [1, 0, -1], "transition_levels": [{"charges": "+1/0", "above_valence_band_eV": 4.39, "below_conduction_band_eV": 1.02}, {"charges": "0/-1", "above_valence_band_eV": 4.79, "below_conduction_band_eV": 0.63}], "formation_energy_with_fermi_level_at_valence_band_top_eV": {"+1": -3.12, "0": 1.27, "-1": 6.05}, "formation_energy_with_fermi_level_in_mid_gap_eV": -0.42, "growth_for_these_energies": {"favours_the_defect": "most", "chemical_potentials_from_elements_at_0_K_eV": {"F": -5.72, "O": -4.73}, "in_equilibrium_with": ["solid Sr₆Nb₂O₁₁ from Alexandria", "solid SrF₂ from the Materials Project", "solid SrNb₂O₄ from the Materials Project"]}, "unpaired_electrons": {"+1": 0, "0": 1, "-1": 0}, "capture_of_a_carrier": {"charge_before": 0, "captures": "hole", "zero_phonon_line_eV": 4.39, "relaxation_energy_eV": 1.38, "mean_phonon_energy_meV": 59, "huang_rhys_factor": null, "classical_barrier_to_nonradiative_capture_eV": null, "emission_peak_if_radiative_eV": 3.01, "emission_width_at_300_K_eV": 0.74}}, "ground_state": {"method": "r²SCAN", "program": "our DFT code", "energy_above_hull_meV_per_atom": 0, "magnetic_order": "none"}, "notes_on_the_results": {"notes": ["Charges from +1 to −1 were calculated, in a supercell of 90 atoms whose images lie 10.2 Å apart. There, at one mean-value k-point, away from Γ, VASP relaxed eleven defect structures with PBEsol, and then, with r²SCAN, the best at each charge that the defect held. A relaxation stops, often at its first step in the second functional, once it is predicted to gain under 4 meV more in the first or 8 meV in the second, and that gain is counted. One that runs out of steps may have up to 50 meV left. The size correction (after Kumagai and Oba) uses a static permittivity of 16.5 to 19.6 by axis. Of three sites it is on the one that is lowest at a charge of +1, by 0.05 and 0.06 eV in PBEsol. Its other charges were started only there, and on another site its levels may differ. Of the nine sites that O has, only three were calculated.", "Aligned by the mean electrostatic potential, HSE06's valence-band top lies 0.75 eV below r²SCAN's, and its conduction-band bottom 0.36 eV above r²SCAN's, whose gap is 4.30 eV with the supercell's settings. Unless it is said below, a deep level stays put while those edges move, so its depth changes by that edge's shift.", "The formation energies and levels are from single points in our DFT code with r²SCAN, at the same k-point, on the structures that VASP relaxed: the perfect cell's and the defect's at charges of +1, 0 and −1. The elements' energies are our DFT code's too, as the chemical potentials are. The structures, the spins, the orbitals that decide which states count and the relaxation that follows a capture are VASP's. So are r²SCAN's own gap and band edges above, and the energy by which the perfect crystal traps a carrier, which therefore compares only roughly with the energies here.", "At a charge of +1, it has 2 Nb at 2.46 Å, 3 Sr at 2.52 to 2.58 Å and 6 O at 2.77 to 2.88 Å, where O had 2 Nb at 2.17 Å, 3 Sr at 2.53 to 2.60 Å and 6 O at 2.71 to 2.87 Å. At a charge of 0, with one unpaired electron and 76% of the atoms' spin on two Nb, it has 3 Sr at 2.45 to 2.49 Å, 2 Nb at 2.49 Å and 5 O at 2.81 to 2.97 Å, where O had 2 Nb at 2.17 Å, 3 Sr at 2.53 to 2.60 Å and 4 O at 2.78 to 2.87 Å, and lies 0.4 Å off the site. At a charge of −1, it has 3 Sr at 2.41 Å, 2 Nb at 2.55 Å and 5 O at 2.86 Å, where O had 2 Nb at 2.17 Å, 3 Sr at 2.53 to 2.60 Å and 4 O at 2.78 to 2.87 Å, and lies 0.6 Å off the site.", "At a charge of 0 the defect can capture a hole from the valence-band top, which frees 4.39 eV. The atoms then move, by 3.3 amu^½ Å in mass-weighted distance, and give 1.38 eV to phonons, so the emission peaks at 3.01 eV. Of that relaxation, 0.27 eV is the correction for the cell's size, mostly for the ions' polarisation beyond it. The motion and its forces are only those within the cell. By the forces that set off that motion, the phonons' mean energy is 59 meV. That makes the band 0.67 eV wide at half its height in the cold, and 0.74 eV at 300 K. The classical barrier to capture and the Huang–Rhys factor are too sensitive to the small forces that were left on the initial structure to be given. Any error in HSE06's gap passes into these energies. Stiff modes rule the phonons' mean energy, so a Huang–Rhys factor made from it would be a lower bound. The hole is taken from its band's edge, though by this method it first traps itself in this crystal, by 0.88 eV, which would lower the zero-phonon line by as much. In our tests in GaN, this method's emission peaks were 0.15 to 0.9 eV too low.", "F₂ and O₂ are taken as no richer than at 1000 K and 1 bar, and all else is at 0 K. With the Fermi level less than 3.12 eV above the valence-band top its energy is below zero, so it would form until it had pushed the Fermi level back.", "By this method, the last electron at a charge of −1 is bound hardly more deeply, if at all, than one that traps itself in the perfect crystal, which gains 0.85 eV with its self-interaction avoided. So it may belong or pass to the host, and that charge may not be stable. Only the nearest neighbours are listed, so longer bonds may be left out. In such a compound of Nb, HSE06's gap may be too wide as well as too narrow, and the levels' depths err with it. The edges' error also passes into the formation energies of charged states, and of those with a shallow or localised carrier.", "The remaining notes are on the crystal's structure and ground state.", "The crystal's relaxation began in space group P-1 with 30 atoms in the primitive cell, and ended within 0.03 Å of the higher symmetry of space group P6_3/m."]}, "run_times": {"this_property": ["Our DFT code, r²SCAN single point, 2 runs (30 atoms): 16 s (24 k-points) and 48 s (112 k-points) on 16 vCPUs (Intel Xeon).", "Our DFT code, r²SCAN single point, 4 runs (90 atoms, 1 k-point): from 75 s (charged cell) to 3.9 min (spin-polarised) on 4 vCPUs (Intel Xeon), summing to 8.7 min.", "Our DFT code, HSE06 single point with band energies (30 atoms, 16 k-points, bands at 1 k-point): 4.0 min on 16 vCPUs (Intel Xeon).", "Our DFT code, r²SCAN single point with band energies (30 atoms, 50 k-points, bands at 4 k-points): 13 s on 16 vCPUs (Intel Xeon).", "Our DFT code, r²SCAN DFPT Γ-point phonons, permittivity and Born charges with their ground state (30 atoms, 24 k-points, 32-point k-mesh for the field's response in a reduced basis): 37 min on 16 vCPUs (Intel Xeon).", "pydefect, finite-size charge corrections, 12 runs: 2 s each on 4 vCPUs (AMD EPYC), summing to 24 s.", "Its runs, timed or not, include those on the perfect crystal, and any on an element, but not those behind its hull of competing phases."]}}